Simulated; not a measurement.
{"formula": "C17H17N3OS", "space_group": "P-1", "property": "electric field gradients and quadrupole couplings", "method": {"name": "r²SCAN+rVV10", "program": "dft", "known_error": "In our tests on 74 crystals, 83 quadrupole couplings of various elements lay typically 10% from the measured ones, and within 25% four times in five, though small ones can be far off."}, "notes": ["The gradients are for atoms at rest. Vzz is the tensor's principal value of largest size. A coupling is the size of eQVzz/h, for the isotope's tabulated quadrupole moment Q (Stone, IAEA, INDC(NDS)-0833, 2021). A site's number counts its element's sites in the structure's order.", "Our tests had no ²H, and no ¹⁴N in a molecule. Where water or a CH₃, NH₃ or NH₄ group turns, a measured coupling is an average, and can be far smaller.", "The remaining notes are on the crystal's structure and ground state.", "In a crystal of molecules, the gap in r²SCAN+rVV10 was typically 35 to 45% narrower than by G₀W₀ in our tests."], "structure": {"cell": {"a": 6.882, "b": 8.428, "c": 13.397, "alpha": 104.53, "beta": 95.65, "gamma": 102.15}, "sites": [["C", "2i", -0.0039, 0.3684, 0.0879], ["C", "2i", 0.0293, 0.8011, 0.9152], ["C", "2i", 0.0982, 0.1536, 0.154], ["C", "2i", 0.1451, 0.4924, 0.1603], ["C", "2i", 0.1736, 0.3355, 0.4821], ["C", "2i", 0.1937, 0.1215, 0.713], ["C", "2i", 0.2229, 0.2125, 0.8194], ["C", "2i", 0.2468, 0.2759, 0.2276], ["C", "2i", 0.268, 0.4455, 0.2312], ["C", "2i", 0.2933, 0.5386, 0.7071], ["C", "2i", 0.3379, 0.6932, 0.3851], ["C", "2i", 0.3365, 0.0309, 0.6896], ["C", "2i", 0.3499, 0.9276, 0.5891], ["C", "2i", 0.3682, 0.3508, 0.5457], ["C", "2i", 0.3863, 0.192, 0.8779], ["C", "2i", 0.4632, 0.2716, 0.9912], ["C", "2i", 0.4865, 0.7394, 0.4776], ["H", "2i", 0.1004, 0.5953, 0.9668], ["H", "2i", 0.0711, 0.1217, 0.6557], ["H", "2i", 0.0797, 0.0222, 0.1524], ["H", "2i", 0.0494, 0.3083, 0.5251], ["H", "2i", 0.1462, 0.8977, 0.9715], ["H", "2i", 0.1263, 0.2907, 0.853], ["H", "2i", 0.1675, 0.6249, 0.1642], ["H", "2i", 0.151, 0.2335, 0.4106], ["H", "2i", 0.1685, 0.4527, 0.4618], ["H", "2i", 0.298, 0.6632, 0.6959], ["H", "2i", 0.1393, 0.4607, 0.6872], ["H", "2i", 0.2373, 0.925, 0.5249], ["H", "2i", 0.3422, 0.2402, 0.2832], ["H", "2i", 0.3444, 0.3144, 0.0303], ["H", "2i", 0.3481, 0.5531, 0.7886], ["H", "2i", 0.4111, 0.6178, -0.0035], ["H", "2i", 0.5158, 0.185, 0.0297], ["O", "2i", 0.177, 0.7321, 0.3681], ["N", "2i", 0.4053, 0.5751, 0.3099], ["N", "2i", 0.4223, 0.4554, 0.6434], ["N", "2i", 0.4859, 0.8426, 0.5749], ["S", "2i", 0.4941, 0.9413, 0.1989]], "relaxed_in": "r²SCAN+rVV10", "starting_structure": "a measured one from the Crystallography Open Database"}, "values": {"sites": {"C1": {"Vzz_1e21_V_per_m2": 2.8, "asymmetry": 0.17}, "C2": {"Vzz_1e21_V_per_m2": 2.78, "asymmetry": 0.16}, "C3": {"Vzz_1e21_V_per_m2": 3.15, "asymmetry": 0.04}, "C4": {"Vzz_1e21_V_per_m2": 2.59, "asymmetry": 0.22}, "C5": {"Vzz_1e21_V_per_m2": 1.22, "asymmetry": 0.55}, "C6": {"Vzz_1e21_V_per_m2": 2.41, "asymmetry": 0.16}, "C7": {"Vzz_1e21_V_per_m2": 1.77, "asymmetry": 0.16}, "C8": {"Vzz_1e21_V_per_m2": 2.84, "asymmetry": 0.25}, "C9": {"Vzz_1e21_V_per_m2": -2.98, "asymmetry": 0.24}, "C10": {"Vzz_1e21_V_per_m2": 3.96, "asymmetry": 0.11}, "C11": {"Vzz_1e21_V_per_m2": -2.66, "asymmetry": 0.5}, "C12": {"Vzz_1e21_V_per_m2": -2.41, "asymmetry": 0.45}, "C13": {"Vzz_1e21_V_per_m2": 2.65, "asymmetry": 0.3}, "C14": {"Vzz_1e21_V_per_m2": -2.78, "asymmetry": 0.52}, "C15": {"Vzz_1e21_V_per_m2": -2.3, "asymmetry": 0.0}, "C16": {"Vzz_1e21_V_per_m2": 0.96, "asymmetry": 0.58}, "C17": {"Vzz_1e21_V_per_m2": 1.06, "asymmetry": 0.43}, "H1": {"Vzz_1e21_V_per_m2": 2.91, "asymmetry": 0.06, "isotope": "2H", "quadrupole_coupling_size_MHz": 0.201, "highest_NQR_line_MHz": 0.154}, "H2": {"Vzz_1e21_V_per_m2": 2.83, "asymmetry": 0.05, "isotope": "2H", "quadrupole_coupling_size_MHz": 0.196, "highest_NQR_line_MHz": 0.149}, "H3": {"Vzz_1e21_V_per_m2": 2.89, "asymmetry": 0.05, "isotope": "2H", "quadrupole_coupling_size_MHz": 0.199, "highest_NQR_line_MHz": 0.152}, "H4": {"Vzz_1e21_V_per_m2": 2.6, "asymmetry": 0.04, "isotope": "2H", "quadrupole_coupling_size_MHz": 0.18, "highest_NQR_line_MHz": 0.136}, "H5": {"Vzz_1e21_V_per_m2": 2.9, "asymmetry": 0.06, "isotope": "2H", "quadrupole_coupling_size_MHz": 0.2, "highest_NQR_line_MHz": 0.153}, "H6": {"Vzz_1e21_V_per_m2": 2.96, "asymmetry": 0.06, "isotope": "2H", "quadrupole_coupling_size_MHz": 0.205, "highest_NQR_line_MHz": 0.157}, "H7": {"Vzz_1e21_V_per_m2": 2.88, "asymmetry": 0.08, "isotope": "2H", "quadrupole_coupling_size_MHz": 0.199, "highest_NQR_line_MHz": 0.153}, "H8": {"Vzz_1e21_V_per_m2": 2.81, "asymmetry": 0.02, "isotope": "2H", "quadrupole_coupling_size_MHz": 0.194, "highest_NQR_line_MHz": 0.147}, "H9": {"Vzz_1e21_V_per_m2": 2.77, "asymmetry": 0.03, "isotope": "2H", "quadrupole_coupling_size_MHz": 0.192, "highest_NQR_line_MHz": 0.145}, "H10": {"Vzz_1e21_V_per_m2": 2.7, "asymmetry": 0.07, "isotope": "2H", "quadrupole_coupling_size_MHz": 0.187, "highest_NQR_line_MHz": 0.143}, "H11": {"Vzz_1e21_V_per_m2": 2.6, "asymmetry": 0.08, "isotope": "2H", "quadrupole_coupling_size_MHz": 0.18, "highest_NQR_line_MHz": 0.138}, "H12": {"Vzz_1e21_V_per_m2": 2.65, "asymmetry": 0.07, "isotope": "2H", "quadrupole_coupling_size_MHz": 0.183, "highest_NQR_line_MHz": 0.14}, "H13": {"Vzz_1e21_V_per_m2": 2.68, "asymmetry": 0.06, "isotope": "2H", "quadrupole_coupling_size_MHz": 0.185, "highest_NQR_line_MHz": 0.142}, "H14": {"Vzz_1e21_V_per_m2": 2.79, "asymmetry": 0.03, "isotope": "2H", "quadrupole_coupling_size_MHz": 0.192, "highest_NQR_line_MHz": 0.146}, "H15": {"Vzz_1e21_V_per_m2": 2.8, "asymmetry": 0.09, "isotope": "2H", "quadrupole_coupling_size_MHz": 0.194, "highest_NQR_line_MHz": 0.15}, "H16": {"Vzz_1e21_V_per_m2": 2.78, "asymmetry": 0.02, "isotope": "2H", "quadrupole_coupling_size_MHz": 0.192, "highest_NQR_line_MHz": 0.145}, "H17": {"Vzz_1e21_V_per_m2": 2.77, "asymmetry": 0.04, "isotope": "2H", "quadrupole_coupling_size_MHz": 0.192, "highest_NQR_line_MHz": 0.146}, "O": {"Vzz_1e21_V_per_m2": -13.1, "asymmetry": 0.6, "isotope": "17O", "quadrupole_coupling_size_MHz": 8.08, "highest_NQR_line_MHz": 2.29}, "N1": {"Vzz_1e21_V_per_m2": -10.7, "asymmetry": 0.62, "Vzz_axis": "at 84° to its shortest bond (to N)", "isotope": "14N", "quadrupole_coupling_size_MHz": 5.28, "highest_NQR_line_MHz": 4.79}, "N2": {"Vzz_1e21_V_per_m2": -10.4, "asymmetry": 0.62, "Vzz_axis": "at 80° to its shortest bond (to C)", "isotope": "14N", "quadrupole_coupling_size_MHz": 5.16, "highest_NQR_line_MHz": 4.68}, "N3": {"Vzz_1e21_V_per_m2": -8.9, "asymmetry": 0.08, "Vzz_axis": "at 55° to its shortest bond (to C)", "isotope": "14N", "quadrupole_coupling_size_MHz": 4.4, "highest_NQR_line_MHz": 3.39}, "S": {"Vzz_1e21_V_per_m2": 16.1, "asymmetry": 0.62, "isotope": "33S", "quadrupole_coupling_size_MHz": 27.1, "highest_NQR_line_MHz": 14.4}}}, "ground_state": {"method": "r²SCAN+rVV10", "program": "dft", "energy_above_hull_meV_per_atom": 219, "magnetic_order": "none"}, "notes_on_the_results": {"notes": ["By Löwdin's projections, N1's p orbital along the axis of Vzz holds 1.59 electrons, and the two across it 1.11 each on average; N2's p orbital along the axis of Vzz holds 1.56 electrons, and the two across it 1.11 each on average; N3's p orbital along the axis of Vzz holds 1.60 electrons, and the two across it 1.16 each on average. These counts move charge from anions to cations, so they compare only between sites with like neighbours, and to about 0.03 electron. In our tests such counts followed large changes of a gradient, but not always those of about 10%.", "The remaining notes are on the crystal's structure and ground state.", "Its volume ends 9% smaller than in the measured structure from which it began. The calculation leaves out thermal and zero-point expansion."]}, "run_times": {"this_property": ["r²SCAN+rVV10 single point with electric field gradients (78 atoms, 64 k-points): 59 s on 16 vCPUs (Intel Xeon).", "r²SCAN+rVV10 single point (78 atoms, 64 k-points): 2.3 min on 16 vCPUs (Intel Xeon).", "Together these used 53 vCPU-minutes."]}}